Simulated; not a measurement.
{"formula": "YPt3Sn", "space_group": "I4mm", "property": "relaxed structure and formation energy", "method": {"name": "r²SCAN", "program": "our DFT code", "known_error": "On alloys and other crystals with few anions or none in our tests, it missed measured formation enthalpies by 0.05 eV per atom and volumes by 1.5% on average. Its competing phases and elements may have used any of our builds. Put on one zero, their energies agreed within 0.13 meV per atom in nine of ten, but about one magnetic run in fifty ended in another state."}, "notes": ["The values with spin–orbit coupling rest on a further run, with no atom moved. All the others leave it out. In our tests on six compounds, our DFT code and VASP differed by 0.01 eV per atom on average in the coupling's effect on the formation energy.", "The hull is built from a list of measured and predicted phases of these elements, in the same method. Most of those were relaxed by a learned potential and then loosely by DFT, which in a few left the potential's cell as it was.", "In our tests the cohesive energies of 22 transition metals missed by 0.4 eV per atom on average, and a compound carries its elements' errors in proportion.", "The states at the Fermi level are averaged over about 0.1 eV.", "A label such as Pt1 counts that element's sites, in the structure's order.", "The formation energy is relative to hcp Y (ferromagnetic in r²SCAN, unlike the real metal; the moments lower that metal by about 40 meV per Y atom), fcc Pt and grey Sn.", "Our list of phases has no other structure of this formula, so none was compared.", "r²SCAN puts grey tin, the reference for Sn, about 0.1 eV per atom too far below white tin, the metal (against the real difference in Mehl et al., arXiv:2010.07168). So a metal's formation energy can be about 0.1 eV too high for each Sn atom, as our fit to measured intermetallics also finds, with a wide scatter. That changes its energy above the hull only where elemental Sn is a competing phase."], "caution": "Some of these results are doubtful; see the notes after them.", "structure": {"cell": {"a": 4.065, "c": 12.218}, "sites": [["Y", "2a", 0, 0, 0], ["Pt", "2a", 0, 0, 0.455], ["Pt", "4b", 0, 0.5, 0.3034], ["Sn", "2a", 0, 0, 0.6635]], "relaxed_in": "r²SCAN", "before_relaxation": {"source": "a guess, made by putting other elements into a known structure and scaling its cell", "space_group": "I4mm", "cell": {"a": 4.235, "c": 11.251}, "sites": [["Y", "2a", 0, 0, 0], ["Pt", "2a", 0, 0, 0.4195], ["Pt", "4b", 0, 0.5, 0.2544], ["Sn", "2a", 0, 0, 0.6362]]}}, "values": {"formation_energy_eV_per_atom": -0.859, "energy_above_hull_meV_per_atom": 118, "cohesive_energy_eV_per_atom": 5.74, "band_gap_eV": 0.0, "states_at_fermi_level_per_eV_per_atom": 0.47, "unenhanced_sommerfeld_coefficient_mJ_per_K2_per_mol_of_atoms": 1.11, "density_g_per_cm3": 13.04, "volume_Å3_per_atom": 20.19, "magnetic_order": "none", "formation_energy_with_spin_orbit_eV_per_atom": -0.827, "band_gap_with_spin_orbit_eV": 0.0, "states_at_fermi_level_with_spin_orbit_per_eV_per_atom": 0.49, "dimensions_of_bonding": 3, "is_polar": true, "nearest_neighbours_Å": {"Pt–Sn": 2.55, "Y–Pt": 2.93}, "neighbours": {"Y": "8 Pt (4 at 2.93 and 4 at 3.15 Å) and 4 Sn at 3.50 Å [1 more Sn at 4.11 Å]", "Pt1": "1 Sn at 2.55 Å, 4 Pt at 2.75 Å and 4 Y at 2.93 Å", "Pt2": "2 Sn at 2.66 Å, 6 Pt (2 at 2.75 and 4 at 2.87 Å) and 2 Y at 3.15 Å", "Sn": "5 Pt (1 at 2.55 and 4 at 2.66 Å) and 4 Y at 3.50 Å [1 more Y at 4.11 Å]"}, "lowest_mixture_of_other_formulas": [{"formula": "YPt3", "space_group": "Pm-3m", "share_of_atoms": 0.4, "formation_energy_eV_per_atom": -1.057, "structure_is_from": "the Materials Project"}, {"formula": "YPt2Sn", "space_group": "P6_3/mmc", "share_of_atoms": 0.4, "formation_energy_eV_per_atom": -1.083, "structure_is_from": "the Materials Project"}, {"formula": "PtSn", "space_group": "P6_3/mmc", "share_of_atoms": 0.2, "formation_energy_eV_per_atom": -0.607, "structure_is_from": "the Materials Project"}], "energy_above_that_mixture_meV_per_atom": 118}, "notes_on_the_results": {"notes": ["DFT reaches this structure both by itself and after a learned potential has taken the relaxation's first steps. No distortion of lower symmetry was looked for, except any that an order of spins or orbitals brings, so the crystal may be unstable against one.", "The crystal's relaxation moved far from the starting structure.", "No lower state came from starting with parallel spins."]}, "run_times": {"relaxation_and_ground_state": ["The learned potential PET-MAD, first guess at the structure, which DFT may not use (5 atoms): 12 s on 4 vCPUs (AMD EPYC).", "Our DFT code, r²SCAN single point, 6 runs (5 atoms): from 4 s (288 k-points, light settings) to 12 s (864 k-points) on 4 vCPUs (AMD EPYC), summing to 49 s.", "Our DFT code, r²SCAN relaxation, 3 runs (5 atoms): from 8 s (147 k-points, 6 steps) to 23 s (400 k-points, 7 steps) on 4 vCPUs (AMD EPYC), summing to 40 s.", "Our DFT code, r²SCAN single point with band energies (5 atoms, 512 k-points, bands at 187 k-points): 13 s on 4 vCPUs (AMD EPYC).", "Our DFT code, r²SCAN single point with density of states (5 atoms, 243 k-points, 1,944-point k-mesh for the density of states): 14 s on 4 vCPUs (AMD EPYC).", "Our DFT code, r²SCAN+SOC single point with density of states (5 atoms, 243 k-points, 1,944-point k-mesh for the density of states): 19 s on 16 vCPUs (AMD EPYC).", "Together these used 14 vCPU-minutes."]}}